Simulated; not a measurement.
{"formula": "ZnS2", "space_group": "Pa-3", "property": "relaxed structure and ground state", "method": {"name": "B3LYP", "program": "dft", "in_general": "The crystal is relaxed with density functional theory in a plane-wave PAW code, using B3LYP, a hybrid functional that was fitted to molecules, with a fifth of exact exchange, with spin. DFT starts from a learned potential's guess (PET-MAD or PET-OMat) where that lies near the starting structure, and from the starting structure too where the guess goes far. A few collinear magnetic orders are tried wherever a moment survives, and the relaxation keeps the starting symmetry unless such an order lowers it. All this is at 0 K, for perfectly ordered crystals, without zero-point energy, spin–orbit coupling, a Hubbard U or long-range dispersion forces. Here r²SCAN relaxes each crystal first and searches its magnetic orders. B3LYP then relaxes it again on a coarser k-mesh, and its energy is corrected to the usual mesh by the change that r²SCAN shows between the two. In HSE06, where we tested it, that leaves an error of about 2 meV per atom in an insulator, and up to 20 in a metal. Where both functionals give a crystal no moments and a gap of over 0.15 eV, and r²SCAN shows that the coarser mesh displaces its structure, that is corrected in the same way."}, "structure": {"cell": {"a": 6.078}, "sites": [["Zn", "4a", 0, 0, 0], ["S", "8c", 0.4008, 0.4008, 0.4008]], "relaxed_in": "B3LYP", "starting_structure": "a calculated one from the Materials Project", "before_relaxation": {"space_group": "Pa-3", "cell": {"a": 5.945}, "sites": [["Zn", "4a", 0, 0, 0], ["S", "8c", 0.3998, 0.3998, 0.3998]]}}, "values": {"volume_Å3_per_atom": 18.71, "density_g_per_cm3": 3.83, "formation_energy_eV_per_atom": -0.451, "band_gap_eV": 2.79, "least_direct_gap_eV": 3.12, "magnetic_order": "none"}, "notes_on_the_results": {"notes": ["Relaxed ZnS₂: space group Pa-3, 12 atoms in the primitive cell, 18.71 Å³ per atom, 3.83 g/cm³", "Neighbours: Zn has 6 S at 2.58 Å [ZnS₆ octahedron, angles 87 to 93°]. S has 1 S at 2.09 Å and 3 Zn at 2.58 Å.", "Formation energy: −0.451 eV per atom, from hcp Zn (space group P6_3/mmc) and orthorhombic S₈ (space group Fddd).", "Magnetism: no moments.", "r²SCAN had relaxed the crystal to 17.55 Å³ per atom.", "Band gap (B3LYP): 2.79 eV, indirect, from Γ to a point near k = (0.21, 0.21, 0.21). The least direct gap is 3.12 eV, at a point near k = (0.27, 0, 0). On this structure r²SCAN's gap is 1.76 eV, and its least direct gap is 2.11 eV. Here k is in the reciprocal axes of the conventional cell."]}, "run_times": {"this_calculation": ["r²SCAN single point, 4 runs (12 atoms): from 5 s to 9 s (both of those: 250 k-points) on 4 vCPUs (AMD EPYC), summing to 27 s.", "r²SCAN relaxation (12 atoms, 54 k-points, 5 steps): 10 s on 4 vCPUs (AMD EPYC).", "B3LYP relaxation (12 atoms, 32 k-points, 5 steps): 38 s on 16 vCPUs (Intel Xeon).", "r²SCAN single point with band energies, 3 runs (12 atoms, 54 k-points): from 5 s (bands at 7 k-points) to 6 s (bands at 22 k-points) on 4 vCPUs, summing to 17 s.", "B3LYP single point with band energies (12 atoms, 54 k-points, bands at 2 k-points): 15 s on 16 vCPUs (AMD EPYC).", "Together these used 18 vCPU-minutes."]}}